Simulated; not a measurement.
{"formula": "Na2LuMoO4(PO4)", "space_group": "Ibca", "property": "point defect", "of": {"defect": "Na vacancy"}, "method": {"name": "HSE06 supercell at one k-point, with the atoms held where r²SCAN left them after a search in PBEsol, and corrected for its size", "program": "VASP 6.6.1, with our DFT code for the band gap and the permittivities, and pydefect 0.10.1 for the correction", "known_error": "This sort of defect wasn't checked systematically, but donors' levels deeper than 0.1 eV were 0.3 eV from measured ones on average, and anion vacancies' 0.5 eV; it binds localised holes less deeply than our study in r²SCAN, by up to 2 eV in the widest gaps."}, "notes": ["Charges from +3 to −1 were calculated, in a supercell of 104 atoms whose images lie 11.3 Å apart. There, at one mean-value k-point, away from Γ, VASP relaxed 14 defect structures with PBEsol, and then, with r²SCAN, the best at each charge that the defect held. A relaxation stops, often at its first step in the second functional, once it is predicted to gain under 4 meV more in the first or 8 meV in the second, and that gain is counted. One that runs out of steps may have up to 50 meV left. The size correction (after Kumagai and Oba) uses a static permittivity of 6 to 26 by axis.", "Only the nearest neighbours are listed, so longer bonds may be left out.", "In such a compound of Mo, HSE06's gap may be too wide as well as too narrow, and the levels' depths err with it.", "The remaining notes are on the crystal's structure and ground state.", "In a wide-gap oxide of Ti, V, Nb, Ta, Mo or W, the gap in r²SCAN is typically 0 to 15% below the measured edge of absorption, by our tests."], "caution": "Some of these results are doubtful; see the notes after them.", "structure": {"cell": {"a": 6.772, "b": 11.962, "c": 17.936}, "sites": [["Na", "16f", 0.0077, 0.0588, 0.1536], ["Lu", "8d", 0.25, 0.3207, 0], ["Mo", "8e", 0, 0.25, 0.3239], ["P", "8d", 0.25, 0.0676, 0], ["O", "16f", 0.0387, 0.1296, 0.7701], ["O", "16f", 0.0728, 0.1482, 0.0069], ["O", "16f", 0.214, 0.2278, 0.3802], ["O", "16f", 0.2402, 0.009, 0.5684]], "relaxed_in": "r²SCAN", "starting_structure": "a calculated one from the Materials Project"}, "values": {"host_band_gap_eV": 5.71, "stable_charges": null, "transition_levels": [{"charges": "+2/-1", "above_valence_band_eV": null, "below_conduction_band_eV": null}]}, "ground_state": {"method": "r²SCAN", "program": "our DFT code", "energy_above_hull_meV_per_atom": 19, "magnetic_order": "none"}, "notes_on_the_results": {"notes": ["VASP then ran HSE06 on four of the defect's structures and on the perfect cell, with the atoms held. Those are the states that were stable in r²SCAN or might become so, and the hybrid hasn't tested any other charge. The valence-band top is the perfect cell's highest level, moved by r²SCAN's step from its k-point to the true top, and the gap of 5.7 eV is HSE06's by our DFT code.", "The study in r²SCAN has these doubts. The closed shell at a charge of +1 came out unstable beside a stable open one, from whose structure it wasn't started. So a lower form or spin of it may have been missed, and its energy and levels aren't settled. With the Fermi level at the valence-band top, Lu on Na's site and a distant vacancy of Lu together cost 2.2 eV less, so there this vacancy may turn into such a pair. By this method a hole also traps itself in the perfect crystal, by 0.95 eV, so no more than the rest of its depth binds it to the defect. The hybrid ran only on its structures, so a level beside a charge of +1 isn't settled here either.", "As the Fermi level rises through the gap, the defect's charge seems to go from +2 to −1. (+2/−1) isn't settled: at a charge of 0, the study in r²SCAN, with self-interaction taken out, traps its hole, and the hybrid binds it less than that study does, and by under 0.6 eV if at all, on a structure from that study. Whatever that state's energy, the charges +1 and −1 cross 0.82 eV above the valence-band top and 4.89 eV below the conduction-band bottom, so the acceptor level is at least that deep. The charge of +2 may not be stable at all, since the state at a charge of 0 may lie lower.", "Counting from the valence-band top, the study from r²SCAN's energies, in the same gap, has (+2/0) unsettled at 0.78 eV; (0/−1) at 1.40 eV. That study's energy at a charge of 0 isn't plain r²SCAN's, whose self-interaction tends to spread a carrier. The trapped hole's energy is taken from its orbital, as calculated in the same structure without that carrier. Not all of that study's levels are settled.", "At a charge of −1, one Na atom nearby moves 1.8 Å, to lie between two empty sites, and then has 5 O at 2.33 to 2.66 Å, while one other Na atom moves 1.4 Å towards the site. At a charge of +2, with one unpaired electron and 89% of the atoms' spin on two O, one O atom nearby moves 1.8 Å towards the site, and then has 1 Mo at 1.72 Å, while 3 other O atoms move 1.5 to 1.6 Å, and two O have formed a bond of 1.33 Å.", "At a charge of +2, HSE06 leaves a force of 1.6 eV/Å, net of any in the perfect cell, on an atom, so that state might gain up to some tenths of an eV by relaxing. With self-interaction taken out, the study in r²SCAN traps a hole 1.40 eV from the valence-band top, at a charge of 0. Methods can differ by half an eV or more on such a carrier, even on one structure.", "These further numbers aren't settled. A state at a charge of 0 isn't counted, since a carrier is bound less than in r²SCAN with its self-interaction taken out. If it is counted, then by HSE06's own states, at +2, +1, 0 and −1, the metastable (0/−1) lies 0.46 eV above the valence-band top, and (+2/−1) lies 1.02 eV above the valence-band top."]}, "run_times": {"this_property": ["Our DFT code, r²SCAN single point (52 atoms, 16 k-points): 37 s on 4 vCPUs (Intel Xeon).", "Our DFT code, HSE06 single point with band energies (52 atoms, 16 k-points, bands at 2 k-points): 4.6 min on 32 vCPUs (Intel Xeon).", "Our DFT code, r²SCAN single point with band energies (52 atoms, 45 k-points, bands at 4 k-points): 22 s on 16 vCPUs (Intel Xeon).", "Our DFT code, r²SCAN DFPT Γ-point phonons, permittivity and Born charges with their ground state (52 atoms, 16 k-points, further k-points of its own for the field's response): 9.2 min on 16 vCPUs (Intel Xeon).", "pydefect, finite-size charge corrections, 26 runs: 2 to 4 s each on 4 vCPUs, summing to 73 s.", "Its runs, timed or not, include those on the perfect crystal, and the semilocal search for the defect's structures."]}}